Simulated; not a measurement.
{"film": "amorphous In–Ga–Zn oxide (In:Ga:Zn = 4:2:3)", "defect": "an oxygen vacancy", "method": "Plane-wave PAW DFT in VASP 6.6.1, with the potentials In_d, Ga_d_GW, Zn, O and H, at 450 eV, in a periodic amorphous cell of about 72 metal atoms, made self-consistent at the one k-point (¼, ¼, ¼). Each run begins with a rough one in PBEsol, which in a charged cell gives a BRMIX warning, as it starts from neutral atoms. Every run is a single point at a structure that r²SCAN relaxed in our DFT code, in a cell that a learned potential had quenched. A defect's structure is a minimum from a search about one site. It needn't be the lowest there, nor its charge the stable one. The cell has one defect for about 100 O, and a uniform background cancels any charge. Its O are matched to the perfect film's by the least movement, which also names any vacant site, and a distance from the defect is from the nearest of that site and its H. r²SCAN and LAK are meta-GGAs, and HSE06 is a screened hybrid. A quadrupole coupling, as NMR sees it, is C_Q = eQV_zz/h, where V_zz is the largest principal value in size of the electric field gradient at the nucleus, with the atoms at rest and no spin. η is that tensor's asymmetry, from 0 to 1, and near 1 the sign of C_Q means little. Q is 2.85783 for ²H, −25.58 for ¹⁷O, 772 for ¹¹⁵In, 107 for ⁷¹Ga and 122 for ⁶⁷Zn, in mb (Pyykkö, Mol. Phys. 116, 1328, 2018), the last good to 8%. The cores are frozen, so their polarisation is left out. The atoms described are any H, any hydroxyl's O, the nearest metal to any H on metal and, where electrons are trapped, the nearby metal or pair of metals whose spheres gain most s electrons in r²SCAN. Beside an H, those must also match the metals that hold the electrons in our DFT code. If that leaves no O or no metal, the most changed one is added, which is that within 4 Å whose 1s level the defect moves most, up or down. In, Ga and Zn count as bonded to O within 2.65, 2.35 and 2.5 Å, and to H within 2.45, 2.2 and 2.25, and H to O within 1.3.", "film's_making": "The film is modelled by 6 cubic, periodic and stoichiometric cells of 168 atoms, with no surface and no hydrogen of their own. A learned potential cooled each from a melt, at 10 K/ps from 1,900 to 700 K, at no pressure. 2 more of this film's cells were dropped for beginning to crystallise. r²SCAN relaxed the cells to zero pressure, though a cube keeps a shear stress of about 1 GPa, and aged them: it put a vacancy (neutral, and +2) or a proton at each O, or a hydride beside each metal atom, relaxed, undid that and relaxed again, and kept any form that was over 0.04 eV lower with no O–O or metal–metal bond. A wider search can still find lower ones. A sputtered or ALD film isn't made so, and its structure may differ.", "known_errors": "Against PySCF's r²SCAN with all electrons in 11 small molecules, the gradients at In, Ga and Zn were on average 10 to 12% too small with the usual potentials, and 2 to 4% with semicore ones, which free the next s and p shells. With either they were about 4% too small at O, and 3% too large at H. In four cells of amorphous InGaZnO₄, semicore potentials raised In's by 10%, Ga's by 9% and Zn's by 4%. No value here is corrected for that. In five defects' cells with the usual potentials, a cutoff of 600 eV or four k-points moved an element's in r²SCAN by under 1% on average. No larger cell was tried, and no second code has repeated a film.", "lab_check": "Against seven measured couplings of Zn, Ga and O in crystalline oxides and hydroxides, r²SCAN's median miss was 20%, which misses our bar of 15%, LAK's 20% and HSE06's 18%. r²SCAN's were 20 to 26% too small at three Ga, 43% at the one Zn, and up to 17% too large at three O. With semicore potentials, which we tried afterwards, its median miss was 18%. We found none at In or H, or in a film.", "series": "Quadrupole couplings: oxygen vacancies in amorphous In–Ga–Zn oxide (In:Ga:Zn = 4:2:3)", "cell": {"name": "cell 1, site 167", "atoms_with_no_defect": "In32 Ga16 Zn24 O96", "side_Å": 12.83, "film's_density_g/cm³": 6.04}, "charge": "+2", "metals_about_the_vacant_site_in_the_perfect_film": "In2GaZn", "atoms_within_4_Å_of_the_defect_or_described_below,_by_their_numbers_in_this_cell,_xyz_in_Å": "the vacant site: 0.00 0.00 0.00; O 99: -0.27 1.57 -1.00; Ga 32: -0.46 1.83 0.80; In 18: 0.70 -0.03 -1.98; O 113: -1.02 0.58 2.01; In 23: -2.01 -0.97 1.05; Zn 68: 1.60 -1.91 0.62; O 156: 1.36 -2.02 -1.32; O 101: -0.34 -2.31 1.54; O 114: -0.95 -1.09 -2.48; O 150: 1.17 2.18 1.56; O 137: 2.99 -0.45 0.62; O 139: -3.06 0.52 -0.13; Zn 48: -0.55 -2.79 -1.38; O 152: -2.53 -2.14 -0.60; O 107: 2.57 1.02 -1.93; Zn 60: 2.58 0.91 2.07; In 5: -2.94 -0.49 -2.07; Zn 54: -2.57 2.40 -0.94; Ga 42: -0.24 0.44 3.68; O 144: -1.78 3.13 0.95; O 146: 1.45 -0.24 3.44; Ga 41: 3.67 0.94 -0.51", "nuclei": [{"nucleus": "¹⁷O of atom 113", "is": "the most changed O within 4 Å", "neighbours_(and_how_many_O_each_metal_has)": "Ga at 1.82 Å (4 O), Ga at 1.85 Å (4 O), In at 2.07 Å (5 O)", "from_the_defect_Å": 2.33, "in_the_perfect_film": "Ga at 1.83 Å (4 O), Ga at 1.97 Å (5 O), In at 2.15 Å (6 O)", "moved_from_there_Å": 0.39, "in_the_perfect_film_in_r²SCAN": {"C_Q_MHz": -2.95, "η": 0.85}, "C_Q_MHz": {"r²SCAN": 4.62, "LAK": 4.25, "HSE06": 4.86}, "η": {"r²SCAN": 0.61, "LAK": 0.65, "HSE06": 0.58}}, {"nucleus": "⁶⁷Zn of atom 68", "is": "the most changed metal within 4 Å", "neighbours": "O at 1.95, 1.99, 2.01 and 2.19 Å; nearest metal Zn at 2.77 Å", "from_the_defect_Å": 2.56, "in_the_perfect_film": "O at 2.02, 2.04, 2.17, 2.19 and 2.20 Å; nearest metal Zn at 2.79 Å", "moved_from_there_Å": 0.38, "in_the_perfect_film_in_r²SCAN": {"C_Q_MHz": 14.6, "η": 0.52}, "C_Q_MHz": {"r²SCAN": 32.6, "LAK": 33.3, "HSE06": 32.8}, "η": {"r²SCAN": 0.53, "LAK": 0.53, "HSE06": 0.56}}], "other_atoms_within_4_Å": {"columns": "the atom (and its neighbours), its distance from the defect in Å, C_Q in MHz in the perfect film in r²SCAN, the same here in r²SCAN, LAK and HSE06, and η here in r²SCAN", "rows": ["O 99 (InGaZn, was InGa2) 1.88 3.41 4.04 3.86 4.23 0.94", "Ga 32 (4 O, was 5 O) 2.05 8.3 15.5 15.4 16.0 0.58", "In 18 (5 O) 2.10 295 -238 -236 -252 0.42", "In 23 (5 O, was 6 O) 2.47 -66 -134 -134 -141 0.47", "O 156 (InZn3) 2.77 -3.45 -2.91 -2.83 -2.90 0.88", "O 101 (In2Zn2) 2.80 2.80 3.23 3.11 3.35 0.52", "O 114 (In2Zn2) 2.87 2.29 -2.21 -1.99 -2.38 0.63", "O 150 (InGaZn) 2.92 4.24 4.64 4.32 4.87 0.51", "O 137 (InGaZn2) 3.08 3.03 3.13 2.96 3.28 0.22", "O 139 (In3Zn) 3.11 -1.84 -1.71 -1.70 -1.78 0.53", "Zn 48 (5 O) 3.16 -11.3 -14.3 -14.6 -14.7 0.31", "O 152 (In3Zn) 3.37 -2.12 2.24 2.15 2.29 0.75", "O 107 (In2Ga) 3.37 -3.25 3.73 3.44 3.94 0.76", "Zn 60 (5 O) 3.43 -12.8 -11.5 -11.8 -11.9 0.58", "In 5 (6 O) 3.63 160 161 158 170 0.45", "Zn 54 (6 O, was 5 O) 3.64 17.9 -10.6 -10.9 -10.8 0.94", "Ga 42 (4 O) 3.72 -7.4 9.2 9.1 9.5 0.75", "O 144 (GaZn3) 3.73 4.33 3.48 3.27 3.55 0.77", "O 146 (Ga2Zn2) 3.75 -2.57 -2.54 -2.42 -2.67 0.65", "Ga 41 (4 O) 3.82 15.7 17.9 18.0 18.6 0.46"]}, "run_times": ["r²SCAN ground state, with core levels and field gradients, in VASP, 2 runs (167 to 168 atoms): 425 to 536 s each on 16 vCPUs (AMD EPYC, Intel Xeon).", "LAK ground state, with core levels and field gradients, in VASP (167 atoms): 1,040 s on 16 vCPUs (AMD EPYC).", "HSE06 ground state, with core levels and field gradients, in VASP (167 atoms): 2,668 s on 16 vCPUs (Intel Xeon)."]}